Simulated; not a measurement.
{"formula": "PuTaO4", "space_group": "P2/c", "property": "relaxed structure and formation energy", "method": {"name": "r²SCAN", "program": "dft", "known_error": "On compounds of Pa to Cm in our tests, with or without rVV10, it missed over 50 measured formation enthalpies by 0.07 to 0.08 eV per atom and 147 volumes by 2.2% on average."}, "notes": ["A learned potential took the relaxation's first steps, and DFT finished it. No distortion of lower symmetry was looked for, except any that an order of spins or orbitals brings, so the crystal may be unstable against one.", "The values with spin–orbit coupling rest on a further run, with no atom moved and the spins started along c. All the others leave it out. With Pa to Cm we haven't tested the coupling's effect on the formation energy against measurement, and it can differ much between functionals and between programs.", "The hull is built from a list of measured and predicted phases of these elements, in the same method. Most of those were relaxed by a learned potential and then loosely by DFT, which in a few left the potential's cell as it was.", "In our tests the cohesive energies of 22 transition metals missed by 0.4 eV per atom on average, and a compound carries its elements' errors in proportion.", "In our tests the cohesive energies of Th to Cm missed by up to 1 eV per atom.", "The density takes Pu's mass number as 244.", "A label such as O1 counts that element's sites, in the structure's order.", "A partly filled 5f shell has several states in r²SCAN, and a calculation can end in one that is up to 0.1 eV per atom above the lowest, with another gap and another ranking of the magnetic orders.", "The moments on plutonium are the spins alone, without the orbital moment, which opposes the spin and is usually as large or larger. The real moments on plutonium, and their order, may be quite different, or they may vanish. With five 5f electrons plutonium's real moment is about 1 μB at most, and with six it is zero, so a larger spin here doesn't mean a larger real moment.", "Plutonium has no stable isotope, so this crystal is radioactive.", "With spin–orbit coupling a gap in r²SCAN is usually too narrow, so it needn't be nearer the real one than the gap without.", "r²SCAN can choose the wrong magnetic order, or give one to a crystal that really has none."], "values": {"formation_energy_eV_per_atom": -3.364, "energy_above_hull_meV_per_atom": 5, "cohesive_energy_eV_per_atom": 7.12, "band_gap_eV": 0.82, "gap_is_direct": false, "least_direct_gap_eV": 0.85, "density_g_per_cm3": 10.29, "volume_Å3_per_atom": 13.15, "magnetic_order": "antiferromagnetic", "kind_of_order_is_decided_in_this_method": true, "net_moment_μB_per_formula_unit": 0.0, "formation_energy_with_spin_orbit_eV_per_atom": -3.343, "band_gap_with_spin_orbit_eV": 0.67, "dimensions_of_bonding": 3, "is_polar": false, "nearest_neighbours_Å": {"Ta–O": 1.88, "Pu–O": 2.38}, "neighbours": {"Pu": "8 O at 2.38 to 2.64 Å", "Ta": "6 O (2 at 1.88, 2 at 2.00 and 2 at 2.18 Å)", "O1": "1 Ta at 1.88 Å and 2 Pu at 2.38 and 2.41 Å", "O2": "2 Ta at 2.00 and 2.18 Å and 2 Pu at 2.40 and 2.64 Å"}, "shortest_distances_of_other_pairs_Å": {"Ta–Ta": 3.4, "Pu–Ta": 3.57, "Pu–Pu": 3.73}, "lowest_mixture_of_other_formulas": [{"formula": "PuTa3O9", "space_group": "C2/m", "share_of_atoms": 0.542, "formation_energy_eV_per_atom": -3.227, "structure_is_by_analogy": true}, {"formula": "Pu3TaO7", "space_group": "Cmcm", "share_of_atoms": 0.458, "formation_energy_eV_per_atom": -3.452, "structure_is_from": "Alexandria"}], "energy_above_that_mixture_meV_per_atom": -35}, "structure": {"cell": {"a": 5.242, "b": 5.599, "c": 5.412, "beta": 96.66}, "sites": [["Pu", "2e", 0, 0.2299, 0.25], ["Ta", "2f", 0.5, 0.6842, 0.25], ["O", "4g", 0.2553, 0.0927, 0.6141], ["O", "4g", 0.2775, 0.4361, 0.9998]], "relaxed_in": "r²SCAN", "before_relaxation": {"source": "a calculated one from the Open Quantum Materials Database", "space_group": "P2/c", "cell": {"a": 5.253, "b": 5.592, "c": 5.451, "beta": 96.99}, "sites": [["Pu", "2e", 0, 0.2296, 0.25], ["Ta", "2f", 0.5, 0.6837, 0.25], ["O", "4g", 0.2578, 0.0905, 0.6109], ["O", "4g", 0.2751, 0.4377, 0.993]]}}, "notes_on_the_results": {"notes": ["Through its 8 O, Pu shares edges with 4 Pu and 4 Ta, and corners with 4 Ta. Through its 6 O, Ta shares edges with 4 Pu and 2 Ta, and corners with 4 Pu.", "The formation energy is relative to distorted δ-Pu (not its usual form, antiferromagnetic in r²SCAN, unlike the real metal), bcc Ta and O₂ molecules.", "The crystal lies 5 meV per atom above another structure of this formula, one built by analogy with a form of CeTaO₄, in space group P2_1/c. That structure has a formation energy of −3.370 eV per atom and 13.1 Å³ per atom, and is listed with 24 atoms in its primitive cell. On its own mesh of k-points, that structure's gap is 0.8 eV in r²SCAN (a full calculation may find another magnetic order, and a gap that differs by about 1 eV).", "The band gap is indirect, from Γ to a point near k = (0, 0, 0.25). At their nearest, the two edges' k-points lie 0.29 Å⁻¹ apart. The least direct gap lies at a point near k = (0, 0, 0.2). r²SCAN puts the filled 5f levels of plutonium too high and the empty ones too low, so the real gap may be much wider than r²SCAN's, as it was by 1.5 to 2 eV in our tests of three dioxides. Here k is in the reciprocal axes of the conventional cell."]}, "run_times": {"relaxation_and_ground_state": ["The learned potential PET-OMat, first guess at the structure, which DFT may not use (12 atoms): 9 s on 4 vCPUs (Intel Xeon).", "r²SCAN single point, 7 runs (12 atoms, spin-polarised): from 47 s to 3.3 min (both of those: 90 k-points, light settings) on 4 vCPUs (Intel Xeon), summing to 9.6 min.", "r²SCAN single point, 13 runs (spin-polarised): from 19 s (24 atoms, 48 k-points, light settings) to 98 s (12 atoms, 224 k-points) on 16 vCPUs (Intel Xeon), summing to 9.3 min.", "r²SCAN relaxation (12 atoms, 126 k-points, spin-polarised, 10 steps): 1.7 min on 16 vCPUs (Intel Xeon).", "r²SCAN single point with band energies, 2 runs (12 atoms, 224 k-points, spin-polarised): 35 s (bands at 16 k-points) and 64 s (bands at 233 k-points) on 16 vCPUs (Intel Xeon).", "r²SCAN single point with band energies (12 atoms, 90 k-points, bands at 16 k-points, spin-polarised): 96 s on 4 vCPUs (Intel Xeon).", "r²SCAN+SOC single point with band energies, 2 runs (12 atoms, 90 k-points): 3.7 min (bands at 16 k-points) and 8.6 min (with a search for the band edges over many further k-points) on 16 vCPUs (Intel Xeon).", "Together these used 7.4 vCPU-hours."]}}